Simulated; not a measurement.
{"formula": "Zn3BeO4", "space_group": "Pmn2_1", "property": "point defect", "of": {"defect": "Zn vacancy", "site": ["Zn", "2a", 0, 0.1536, 0]}, "method": {"name": "HSE06 supercell at one k-point, with the atoms held where r²SCAN left them after a search in PBEsol, and corrected for its size", "program": "VASP 6.6.1, with our DFT code for the band gap and the permittivities, and pydefect 0.10.1 for the correction", "known_error": "This sort of defect wasn't checked systematically, but donors' levels deeper than 0.1 eV were 0.3 eV from measured ones on average, and anion vacancies' 0.5 eV; it binds localised holes less deeply than our study in r²SCAN, by up to 2 eV in the widest gaps."}, "notes": ["At a charge of 0 or above, the vacancy's holes can bond the anions around it in many ways. So further starting structures brought those anions together, or moved one towards the empty site. The most promising new structures, if any, were also relaxed in r²SCAN, and count where it finds them clearly lower. A still lower one isn't ruled out.", "Only the nearest neighbours are listed, so longer bonds may be left out.", "The remaining notes are on the crystal's structure and ground state.", "The gap of an oxide of Zn, Cd, In or tetravalent Sn in r²SCAN is often half the real one."], "caution": "Some of these results are doubtful; see the notes after them.", "structure": {"cell": {"a": 6.163, "b": 5.35, "c": 5.011}, "sites": [["Zn", "2a", 0, 0.1536, 0], ["Zn", "4b", 0.2476, 0.3283, 0.4979], ["Be", "2a", 0, 0.8273, 0.4966], ["O", "2a", 0, 0.1199, 0.6066], ["O", "2a", 0, 0.8229, 0.1689], ["O", "4b", 0.2231, 0.6817, 0.6047]], "relaxed_in": "r²SCAN", "starting_structure": "a calculated one from the Alexandria database"}, "values": {"host_band_gap_eV": 3.48, "stable_charges": [2, 0, -1, -2], "transition_levels": [{"charges": "+2/0", "above_valence_band_eV": 0.66, "below_conduction_band_eV": 2.82}, {"charges": "0/-1", "above_valence_band_eV": 0.7, "below_conduction_band_eV": 2.79}, {"charges": "-1/-2", "above_valence_band_eV": 1.27, "below_conduction_band_eV": 2.22}]}, "ground_state": {"method": "r²SCAN", "program": "our DFT code", "energy_above_hull_meV_per_atom": 23, "magnetic_order": "none"}, "notes_on_the_results": {"notes": ["Charges from +2 to −2 were calculated, in a supercell of 64 atoms whose images lie 9.6 Å apart. There, at one mean-value k-point, away from Γ, VASP relaxed 34 defect structures with PBEsol, and then, with r²SCAN, the best at each charge that the defect held. A relaxation stops, often at its first step in the second functional, once it is predicted to gain under 4 meV more in the first or 8 meV in the second, and that gain is counted. One that runs out of steps may have up to 50 meV left. The size correction (after Kumagai and Oba) uses a static permittivity of 8.3 to 9.0 by axis. Of two sites it is on the one that is lowest at a charge of −2, by 0.30 eV in PBEsol. Its other charges were started only there, and on another site its levels may differ.", "VASP then ran HSE06 on five of the defect's structures and on the perfect cell, with the atoms held. Those are the states that were stable in r²SCAN or might become so, and the hybrid hasn't tested any other charge. The valence-band top is the perfect cell's highest level, moved by r²SCAN's step from its k-point to the true top, and the gap of 3.5 eV is HSE06's by our DFT code.", "A hybrid can put a charge's structures and spins in another order than r²SCAN does, and tends to favour bonds between anions. So any other one that r²SCAN had relaxed was to be repeated too, if by r²SCAN's differences of energy it would come within 0.2 eV of being stable in HSE06, or within 0.8 eV where it has more such bonds than r²SCAN's choice. That added two runs, at a charge of +2. For the charge of +2, a state with one more such bond and no unpaired electron lies 0.60 eV below the first one that HSE06 ran, and takes its place. r²SCAN had put it about as low as its own choice.", "As the Fermi level rises through the gap, the defect's charge goes from +2 to 0, then −1, then −2. (+2/0) lies 0.66 eV above the valence-band top and 2.82 eV below the conduction-band bottom. It takes more than one electron at once (negative U), and there the charge +1 lies 0.38 eV higher. (0/−1) lies 0.70 eV above the valence-band top and 2.79 eV below the conduction-band bottom. (−1/−2) lies 1.27 eV above the valence-band top and 2.22 eV below the conduction-band bottom.", "Counting from the valence-band top, the study from r²SCAN's energies, in the same gap, has (+2/−1) unsettled at 0.46 eV; (−1/−2) at 1.67 eV. That study's energy at a charge of −1 isn't plain r²SCAN's, whose self-interaction tends to spread a carrier. The trapped hole's energy is taken from its orbital, as calculated in the same structure without that carrier.", "At a charge of −2, its 4 nearest O (at first 1.96 to 1.99 Å away) move about 0.2 Å outwards. At a charge of −1, with one unpaired electron and 77% of the atoms' spin on one O, its 4 nearest O (at first 1.96 to 1.99 Å away) move about 0.15 Å outwards. At a charge of 0, one O atom nearby moves 1.4 Å towards the site, and then has 1 O at 1.53 Å. At a charge of +2, one O atom nearby moves 2.2 Å, into the empty site, and then has 2 O at 1.48 to 1.51 Å.", "At a charge of +1, HSE06 leaves a force of 1.8 eV/Å, net of any in the perfect cell, on an atom of a localised state that misses being stable by 0.38 eV, so that state might gain up to some tenths of an eV by relaxing. With self-interaction taken out, the study in r²SCAN traps a hole 1.67 eV from the valence-band top, at a charge of −1. Methods can differ by half an eV or more on such a carrier, even on one structure.", "HSE06 often makes so wide a gap too narrow, by a few tenths of an eV or, in the widest, by over 2 eV, so levels may lie further from one edge or both than is given, and one just inside the true gap may be missed.", "The remaining notes are on the crystal's structure and ground state.", "Learned potentials relaxed some other structures of this formula and put them higher, and DFT didn't calculate them, so one may still be lower."]}, "run_times": {"this_property": ["Our DFT code, r²SCAN single point (16 atoms, 72 k-points): 12 s on 4 vCPUs (AMD EPYC).", "Our DFT code, HSE06 single point (16 atoms, 64 k-points): 37 s on 16 vCPUs (AMD EPYC).", "Our DFT code, r²SCAN single point with band energies (16 atoms, 108 k-points, bands at 4 k-points): 17 s on 4 vCPUs (AMD EPYC).", "Our DFT code, r²SCAN DFPT Γ-point phonons, permittivity and Born charges with their ground state (16 atoms, 96 k-points, further k-points of its own for the field's response): 62 s on 16 vCPUs (AMD EPYC).", "pydefect, finite-size charge corrections, 41 runs: 1 to 5 s each on 4 vCPUs, summing to 98 s.", "Its runs, timed or not, include those on the perfect crystal, and the semilocal search for the defect's structures."]}}